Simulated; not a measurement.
{"formula": "Mg2ZrZn", "space_group": "Pmmm", "property": "plasma frequency and Fermi velocity", "method": {"name": "r²SCAN", "program": "The DFT code and BoltzTraP2 26.3.1", "known_error": "In our tests on 28 metals, its plasma frequencies missed the measured ones by 13% in the median and were mostly too high, most of all in the magnets Fe and FeSn, at 1.7 and 2.6 times the measured."}, "notes": ["BoltzTraP2 interpolated the bands from 621 irreducible k-points. The sums over the Fermi surface are at 300 K, without spin–orbit coupling. The plasma frequency is Drude's, unscreened. All electrons are taken to have one mean free path λ, which isn't calculated. Correlations that make electrons heavier are left out.", "These are the figures of the magnetic order that is given, and can change much with that order."], "caution": "The crystal's structure or ground state is in some doubt; see the notes after the results.", "values": {"plasma_frequency_eV": 3.81, "rms_fermi_velocity_1e5_m_per_s": 4.94, "resistivity_times_mean_free_path_1e-16_ohm_m2": 17.8, "lowest_plasma_frequency_eV": 2.9, "highest_plasma_frequency_eV": 4.89, "resistivity_times_mean_free_path_along_best_axis_1e-16_ohm_m2": 10.9, "resistivity_times_mean_free_path_along_worst_axis_1e-16_ohm_m2": 30.7}, "structure": {"cell": {"a": 3.933, "b": 4.395, "c": 4.547}, "sites": [["Mg", "1a", 0, 0, 0], ["Mg", "1f", 0.5, 0.5, 0], ["Zr", "1d", 0.5, 0, 0.5], ["Zn", "1g", 0, 0.5, 0.5]], "relaxed_in": "r²SCAN", "starting_structure": "a calculated one from the Alexandria database"}, "ground_state": {"method": "r²SCAN", "program": "dft", "energy_above_hull_meV_per_atom": 80, "magnetic_order": "antiferromagnetic"}, "notes_on_the_results": {"notes": ["The plasma frequency is 4.89 eV along a, 3.34 along b and 2.90 along c, with a root mean square of 3.81. On their own k-mesh, these sums have 0.45 states per eV and atom at the Fermi level.", "The resistivity times λ is 10.9 × 10⁻¹⁶ Ω m² along a, 22.6 along b and 30.7 along c, with a harmonic mean of 17.8.", "The remaining notes are on the crystal's structure and ground state.", "Only some starts reach its moments, and DFT often gives such a metal moments that the real one lacks, so this one's may not be real."]}, "run_times": {"this_property": ["r²SCAN single point with band energies, 5 runs (8 atoms, 1,568 k-points, spin-polarised): from 14 s (bands at 95 k-points) to 74 s (bands at 216 k-points) on 16 vCPUs, summing to 2.5 min.", "BoltzTraP2, band interpolation and Boltzmann transport, 3 runs (8 atoms, 12 bands): from 4 s (95 irreducible k-points) to 10 s (621 irreducible k-points) on 4 vCPUs (AMD EPYC), summing to 20 s.", "Together these used 41 vCPU-minutes."]}}